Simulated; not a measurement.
{"formula": "GeF2", "space_group": "Pnma", "property": "Bader charges", "method": {"name": "r²SCAN+rVV10, with Bader's analysis of the density", "program": "our DFT code", "known_error": "In our tests on over 100 crystals, our DFT code's and VASP's mean charges of an element differed by 0.01 e in the median, and by about 0.3 e at most, in perchlorates, where our DFT code's match a calculation with all the electrons."}, "notes": ["A Bader charge is not an oxidation state: in a salt it's usually smaller, and in an alloy it also counts how the atoms share the space.", "Our own script averages the atoms' charges, and gives any maximum of the density on a bond between two like atoms of a non-metal or metalloid to those atoms.", "The remaining notes are on the crystal's structure and ground state.", "The gap of a halide in r²SCAN+rVV10 is typically 25 to 35% too narrow, by our tests."], "caution": "The crystal's structure or ground state is in some doubt; see the notes after the results.", "structure": {"cell": {"a": 8.271, "b": 5.224, "c": 4.285}, "sites": [["Ge", "4c", 0.1131, 0.25, 0.2612], ["F", "4a", 0, 0, 0], ["F", "4c", 0.2781, 0.25, 0.9819]], "relaxed_in": "r²SCAN+rVV10", "starting_structure": "a calculated one from the Materials Project"}, "values": {"mean_charges_e": {"Ge": 1.54, "F": -0.77}, "mean_basin_volumes_Å3": {"Ge": 17.4, "F": 14.4}}, "ground_state": {"method": "r²SCAN+rVV10", "program": "our DFT code", "energy_above_hull_meV_per_atom": 28, "magnetic_order": "none"}, "notes_on_the_results": {"notes": ["The remaining notes are on the crystal's structure and ground state.", "Another structure of this formula, a measured one (COD 1528938) in space group P2_12_12_1, lies 7 meV per atom below the crystal."]}, "run_times": {"this_property": ["Our DFT code, r²SCAN+rVV10 single point with Bader charges (12 atoms, 210 k-points): 19 s on 4 vCPUs (AMD EPYC)."]}}